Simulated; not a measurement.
{"formula": "VFeNiRh", "space_group": "Pmmm", "property": "magnetocrystalline anisotropy and orbital moments", "method": {"name": "r²SCAN with spin–orbit coupling, in the projected form, by second variation, summed by tetrahedra", "program": "dft", "known_error": "On 20 ferromagnetic metals in our tests, given their measured structures and orders, it had the measured easy direction for 16 and the anisotropy constant within a factor of two for 10, but another order can reverse its sign. r²SCAN has no unique form for spins that can tilt. On 60 random magnets with small cells, in the DFT code but with smearing, older PAW data and coarser k-meshes, the spin–orbit part in its multicollinear form, which we trust less, differed from the projected form's by a median of 21%, and had the other sign for 6. In the projected form, second variation came within 10% of self-consistent runs for 56 of the 58 of those that had both."}, "notes": ["In the calculated order, spins are opposed in all of the Fe–V pairs at 2.60 Å and in none of the Fe–Fe pairs at 3.64 Å. The real crystal's pattern can be another.", "The anisotropy field is 2K/M, the magnetic hardness is √(K/μ₀M²), and the bound on the energy product is for a coercivity as large as that field.", "The anisotropy is for 0 K, and includes the dipolar energy. We haven't tested the orbital moments against measurements.", "The remaining notes are on the crystal's structure and ground state.", "r²SCAN can give a metal moments that are too large, or that the real one lacks, and can choose the wrong order."], "structure": {"cell": {"a": 3.637, "b": 3.639, "c": 3.73}, "sites": [["V", "1a", 0, 0, 0], ["Fe", "1d", 0.5, 0, 0.5], ["Ni", "1g", 0, 0.5, 0.5], ["Rh", "1f", 0.5, 0.5, 0]], "relaxed_in": "r²SCAN", "starting_structure": "a calculated one from the Alexandria database"}, "values": {"anisotropy_constant_MJ_per_m3": 0.71, "anisotropy_energy_meV_per_magnetic_atom": 0.11, "easy_axis": "a", "hard_axis": "c", "direction_is_clear_of_the_k_point_error": true, "anisotropy_field_T": 4.2, "magnetic_hardness_parameter": 2.22, "bound_on_the_energy_product_kJ_per_m3": 36, "spin_magnetisation_T": 0.42, "orbital_moments_μB": {"spins along a": {"V": -0.011, "Fe": 0.053, "Ni": 0.022, "Rh": 0.025}, "spins along b": {"V": -0.018, "Fe": 0.053, "Ni": 0.021, "Rh": 0.027}}}, "ground_state": {"method": "r²SCAN", "program": "dft", "energy_above_hull_meV_per_atom": 0, "magnetic_order": "ferrimagnetic"}, "notes_on_the_results": {"notes": ["Spin–orbit coupling is added to the collinear state by second variation. In r²SCAN the spin moments within atomic spheres are V −1.46, Fe 2.89, Ni 0.40, Rh 0.35 μB. The magnetic atoms are taken to be those of V and Fe.", "The easiest direction is a. Spins along b cost 0.109 meV per magnetic atom more, and along c, the hardest, 0.146. The barrier between the first two is K = 0.71 MJ/m³, to within about 0.04 from the k-points and how they are summed.", "In meV per magnetic atom, the energy along b less that along a is made of +0.143 from spin–orbit coupling in second variation with smearing, +0.000 from removing the smearing and −0.035 from the dipolar fields between the atoms (without a sample's shape). Half the change in each element's spin–orbit energy is V −0.015, Fe +0.045, Ni +0.044, Rh +0.068. That splits what two elements cause together equally between them, and would add up to the first part if second order were exact.", "Orbital moments are means over a site's atoms, projected on orthogonalised (Löwdin) atomic orbitals, in second variation, and positive where parallel to the atom's spin.", "The dipolar part is summed over the spin density of the run without spin–orbit coupling. It leaves out each atom's field on itself, taking an atom to be all the points that lie nearest to it.", "In its projected form, r²SCAN sees the spin density only along the direction that is being tested, so a tilt of the spins away from that direction has no exchange field.", "The finest k-mesh has 5,488 points. The directions' energies are summed on it by tetrahedra, which have no smearing but converge more slowly with the k-mesh. The density, the spin and orbital moments and the elements' shares have a Gaussian smearing of 0.1 eV. The PAW data and the cutoff, of 561 eV, are the defaults of the DFT code."]}, "run_times": {"this_property": ["r²SCAN single point (4 atoms, 686 k-points, spin-polarised): 14 s on 4 vCPUs (Intel Xeon).", "NumPy and SciPy, dipolar sum over the spin density: 1 s on 4 vCPUs (Intel Xeon).", "r²SCAN single point with force-theorem magnetic anisotropy, continued from the converged state (4 atoms, 686 k-points, 5,488-point k-mesh for the non-self-consistent bands, spin-polarised): 1.8 min on 4 vCPUs (Intel Xeon).", "Together these used 8.0 vCPU-minutes."]}}